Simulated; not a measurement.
{"formula": "InAs", "space_group": "F-43m", "property": "a dopant's or impurity's charge states, levels and formation energy", "of": {"defect": "Li on In's site"}, "series": ["Guests on In's site in InAs (F-43m)", "Li on In's site in different crystals"], "results": {"r²SCAN+rVV10": {"method": {"name": "r²SCAN+rVV10 supercell at one k-point, searched from several starting structures in PBEsol, corrected for its size, and set against HSE06's band edges, with the energies of the states that are stable or nearly so from a larger supercell of 128 atoms at four k-points", "program": "VASP 6.6.1 for the supercells and the alignment of the band edges, and our DFT code for the host's permittivities, gap in HSE06 and competing phases, with our own scripts for the search, the relaxations and the size correction", "known_error": "As it's run here, against 16 measured levels of s and p elements on a site (12 in Si or Ge), this method was 0.09 eV off on average, or 7% of the gap (34% at worst), where guessing mid-gap is 31% off. That passed our mark. It gave no value for 2 more. For impurities of all sorts it missed our pass mark in Ge, since it lacked over a fifth of the levels and it often mistook the change from one guest to another: 29 levels were 24% of the gap off on average, and mostly too high. The tests of the method as it's run here weren't blind: the calculation, and our rules for which values count, were refined after results on those cases had been seen, though nothing was fitted to them. Formation energies were checked only for 8 interstitial 3d metals in Si, and were 0.43 eV (16%) from measured ones on average, and mostly too low.", "formation_energies": "They are VASP's, all raised by 0.01 eV, which is our DFT code's difference from it on single points at a charge of −2, each with its own elements. That is because VASP's PAW files here are lighter."}, "values": {"host_band_gap_in_HSE06_eV": 0.43, "stable_charges": [0, -1, -2], "further_charges_may_be_stable": true, "transition_levels": [{"charges": "0/-1", "rests_on": "a hydrogen-like model with r²SCAN's band mass", "above_valence_band_eV": 0.02, "below_conduction_band_eV": 0.4, "kind": "shallow acceptor"}, {"charges": "-1/-2", "rests_on": "a hydrogen-like model with r²SCAN's band mass", "above_valence_band_eV": 0.09, "below_conduction_band_eV": 0.33, "kind": "shallow acceptor"}], "formation_energy_with_fermi_level_at_valence_band_top_eV": {"0": 2.07, "-1": 2.09, "-2": 2.19}, "formation_energy_with_fermi_level_in_mid_gap_eV": 1.76, "growth_for_these_energies": {"favours_the_defect": "most", "chemical_potentials_from_elements_at_0_K_eV": {"Li": -1.14, "In": -0.72}, "in_equilibrium_with": ["solid LiAs from the Materials Project"]}}, "bader_charges": {"method": "Bader's partition of r²SCAN+rVV10's density in our DFT code, on VASP's structures and spins, in units of e. They are usually much smaller than formal charges.", "by_the_cell's_charge": {"−2": {"guest": 0.85, "atom_that_it_replaces": 0.84, "nearest_neighbours": [{"element": "As", "count": 4, "mean_charge": -0.93, "in_the_perfect_crystal": -0.84}]}}}, "second_code": {"method": "Our DFT code repeated the stable states in r²SCAN+rVV10 as single points on VASP's structures and spins, with its own PAW files and its own energies of the elements. It then searched each for a lower electronic state, with the spin free and the atoms held. The structures, the band edges, any change in a larger supercell and any hydrogen-like estimate are taken from the first calculation, so those aren't checked.", "formation_energy_from_the_elements_in_mid_gap": {"VASP_eV": 1.33, "dft_eV": 1.34, "difference_as_percent": 1.0}, "search_by_charge": {"−2": "It found no state more than 0.05 eV lower."}}}, "HSE06": {"method": {"name": "HSE06 supercell at one k-point, with the atoms relaxed from where r²SCAN+rVV10 left them after a search in PBEsol, and corrected for its size, with r²SCAN+rVV10's changes of energy in a larger supercell of 128 atoms at four k-points", "program": "Our DFT code, after the semilocal runs in VASP 6.6.1, with our own scripts for the search, the relaxations and the size correction", "known_error": "As it's run here, against 18 measured levels of s and p elements on a site (13 in Si or Ge), this method was 0.08 eV off on average, or 9% of the gap (36% at worst), and mostly too high, where guessing mid-gap is 32% off. That passed our mark. For impurities of all sorts it missed our pass mark in Ge, since it lacked over a fifth of the levels and it often mistook the change from one guest to another: 30 levels were 24% of the gap off on average, and mostly too high. The tests of the method as it's run here weren't blind: the calculation, and our rules for which values count, were refined after results on those cases had been seen, though nothing was fitted to them."}, "values": {"host_band_gap_eV": 0.43, "stable_charges": [0, -1, -2], "further_charges_may_be_stable": true, "transition_levels": [{"charges": "0/-1", "rests_on": "a hydrogen-like model with r²SCAN's band mass", "above_valence_band_eV": 0.02, "below_conduction_band_eV": 0.4, "kind": "shallow acceptor"}, {"charges": "-1/-2", "rests_on": "a hydrogen-like model with r²SCAN's band mass", "above_valence_band_eV": 0.09, "below_conduction_band_eV": 0.33, "kind": "shallow acceptor"}]}}, "DD-RSH-CAM": {"method": {"name": "DD-RSH-CAM supercell at one k-point, with the atoms relaxed from where r²SCAN+rVV10 left them after a search in PBEsol, and corrected for its size, with r²SCAN+rVV10's changes of energy in a larger supercell of 128 atoms at four k-points", "program": "Our DFT code, after the semilocal runs in VASP 6.6.1, with our own scripts for the search, the relaxations and the size correction", "known_error": "As it's run here, against 16 measured levels of s and p elements on a site (13 in Si or Ge), this method was 0.10 eV off on average, or 10% of the gap (42% at worst), and mostly too high, where guessing mid-gap is 31% off. That passed our mark. It gave no value for 2 more. For impurities of all sorts it missed our pass mark in Ge, since it lacked over a fifth of the levels and it often mistook the change from one guest to another: 30 levels were 23% of the gap off on average, and mostly too high. The tests of the method as it's run here weren't blind: the calculation, and our rules for which values count, were refined after results on those cases had been seen, though nothing was fitted to them."}, "values": {"host_band_gap_eV": 0.53, "stable_charges": [0, -1, -2], "further_charges_may_be_stable": true, "transition_levels": [{"charges": "0/-1", "rests_on": "a hydrogen-like model with r²SCAN's band mass", "above_valence_band_eV": 0.02, "below_conduction_band_eV": 0.51, "kind": "shallow acceptor"}, {"charges": "-1/-2", "rests_on": "a hydrogen-like model with r²SCAN's band mass", "above_valence_band_eV": 0.09, "below_conduction_band_eV": 0.44, "kind": "shallow acceptor"}]}}}, "formation_energy_from_the_elements_in_mid_gap": {"about": "The guest comes from its element at 0 K, and any atom that it replaces returns to its own, so no compound limits their chemical potentials. The Fermi level is in the middle of HSE06's gap, and each method has its own lowest charge there. The elements have r²SCAN's structures and magnetic orders in each method, but for weak moments and moves worth under 0.05 eV, and any change that r²SCAN found in a larger supercell is added in each. Unless it's noted otherwise, the r²SCAN and rev-vdW-DF2 values are VASP's, shifted by our DFT code's difference from it on single points in r²SCAN. The HSE06 value comes from the same code and supercells as its levels, with no dispersion forces. The rev-vdW-DF2 value comes from single points in VASP on r²SCAN's structures and spins, at each charge within 0.5 eV of the lowest in r²SCAN. HSE06's and rev-vdW-DF2's formation energies haven't been checked against measurements.", "r²SCAN+rVV10": {"program": "VASP, shifted towards our DFT code", "charge": -2, "energy_eV": 1.34}, "HSE06": {"program": "our DFT code", "charge": -2, "energy_eV": 1.45, "by_charge_with_fermi_level_at_valence_band_top_eV": {"−2": 1.87}}, "rev-vdW-DF2": {"program": "VASP, shifted towards our DFT code", "charge": -2, "energy_eV": 0.92}, "agreement": {"on_the_sign": "they agree", "spread_eV": 0.53, "spread_as_percent_of_the_mean_size": 43}}, "explaining_quantities": {"about": "These are for the first supercell, and the charges that came out stable, except those whose energy is only an estimate. Each functional relaxes from the last one's structure, and stops once it's predicted to gain under 8 meV more (16 in r²SCAN, after its first step), so distances may be a few hundredths of an Å off its own minimum, or still the last one's. One k-point can split bonds that should be equal, by as much as 6% for a soft centre in a narrow gap, and so a splitting of that size doesn't show a real distortion. A guest's move off its site may be false too. Orbitals are Kohn–Sham ones at the supercell's one k-point, which misses the band edges, and count from that functional's own valence-band top with no correction for the cell's charge, so they aren't transition levels. The nearest atoms needn't all be bonded.", "host_band_edges_on_r²SCAN+rVV10's_structure_with_the_mean_potentials_aligned": {"r²SCAN+rVV10": {"valence_band_top_eV": 0.0, "conduction_band_bottom_eV": 0.13}, "HSE06": {"valence_band_top_eV": -0.16, "conduction_band_bottom_eV": 0.26}}, "host_static_permittivity_in_HSE06_principal_values": [14.7, 14.7, 14.7], "r²SCAN+rVV10": {"moments_and_shares": "within VASP's atomic spheres", "nearest_atoms_of_the_replaced_atom_Å": {"As": [2.63, 2.63, 2.64, 2.64]}, "by_charge": {"-2": {"nearest_atoms_Å": {"As": [2.45, 2.45, 2.48, 2.48]}, "largest_move_of_a_host_atom_Å": 0.26, "the_cell's_moment_μB": 0, "highest_filled_orbital": {"eV": 0.03, "percent_on_the_guest": 1}, "lowest_empty_orbital": {"eV": 1.63, "percent_on_the_guest": 0}}}}, "HSE06": {"moments_and_shares": "Hirshfeld's and Voronoi's, in our DFT code", "nearest_atoms_of_the_replaced_atom_Å": {"As": [2.63, 2.63, 2.64, 2.64]}, "by_charge": {"-2": {"no_atom_moved_in_this_functional": true, "nearest_atoms_Å": {"As": [2.45, 2.45, 2.48, 2.48]}, "largest_move_of_a_host_atom_Å": 0.26, "the_cell's_moment_μB": 0, "highest_filled_orbital": {"eV": -0.03, "percent_on_the_guest": 2}, "lowest_empty_orbital": {"eV": 2.03, "percent_on_the_guest": 0}}}}, "DD-RSH-CAM": {"moments_and_shares": "Hirshfeld's and Voronoi's, in our DFT code", "nearest_atoms_of_the_replaced_atom_Å": {"As": [2.63, 2.63, 2.64, 2.64]}, "by_charge": {"-2": {"no_atom_moved_in_this_functional": true, "nearest_atoms_Å": {"As": [2.45, 2.45, 2.48, 2.48]}, "largest_move_of_a_host_atom_Å": 0.26, "the_cell's_moment_μB": 0, "highest_filled_orbital": {"eV": -0.01, "percent_on_the_guest": 2}, "lowest_empty_orbital": {"eV": 2.11, "percent_on_the_guest": 0}}}}}, "structure": {"host": {"relaxed_in": "r²SCAN+rVV10", "relaxed_by": "our DFT code", "cell": {"a": 6.082}, "sites": [["In", "4a", 0, 0, 0], ["As", "4c", 0.25, 0.25, 0.25]], "starting_structure": "a measured one from the Crystallography Open Database"}, "defect_in_r²SCAN+rVV10": {"supercell_vectors_Å": [[9.123, 0.0, -9.123], [0.0, 9.123, -9.123], [9.123, 9.123, 0.0]], "the_16_nearest_atoms_from_the_guest_by_charge_Å": {"-2": [["As", -1.45, -1.29, 1.49], ["As", 1.49, -1.29, -1.45], ["As", -1.36, 1.56, -1.35], ["As", 1.38, 1.54, 1.37], ["In", 0.1, -2.86, -2.99], ["In", -3.0, -2.86, 0.1], ["In", -0.06, -2.86, 3.03], ["In", 3.04, -2.86, -0.05], ["In", -2.95, 0.24, -2.95], ["In", 2.99, 0.23, 2.98], ["In", -3.0, 0.1, 3.03], ["In", 3.04, 0.1, -3.0], ["In", -0.03, 3.14, -2.96], ["In", -2.97, 3.14, -0.03], ["In", 0.07, 3.12, 2.98], ["In", 2.99, 3.12, 0.06]]}}}, "notes": {"on all the methods": ["Charges from 0 to −2 were calculated, in a supercell of 54 atoms whose images lie 12.9 Å apart. There, at one mean-value k-point, away from Γ, VASP relaxed twelve defect structures with PBEsol, and then, with r²SCAN+rVV10, the best at each charge that the defect held. A relaxation stops, often at its first step in the second functional, once it is predicted to gain under 4 meV more in the first or 8 meV in the second (16 after its first step), and that gain is counted. One that runs out of steps may have up to 50 meV left. The size correction (after Kumagai and Oba) uses a static permittivity of 14.7, from our DFT code's perturbation theory with HSE06. Of the structures in PBEsol, 4 began from random distortions, at a charge of −2. Where PBEsol left other forms near the best there, the lowest few were relaxed in r²SCAN+rVV10 too. That stage found no clearly lower state that is counted.", "At a charge of −2, it has 4 As at 2.45 to 2.48 Å, where In had 4 As at 2.63 Å.", "No run was made at a positive charge, since the search stops where PBEsol shows no level of the defect's own for more holes, so such a state isn't ruled out.", "Only the nearest neighbours are listed, so longer bonds may be left out.", "Every value leaves out spin–orbit coupling, which in r²SCAN+rVV10 narrows the host's gap by 0.11 eV (80%).", "The host was relaxed with its symmetry kept. On a coarser k-mesh that both codes took, VASP's gap with the supercell's PAW files differs from our DFT code's in HSE06 by −0.006 eV (−1.5%), and in DD-RSH-CAM by −0.042 eV (−7.8%). The conduction-band bottom is set by our DFT code's gap, so depths below it from VASP's cells would change by as much against VASP's own.", "DD-RSH-CAM's share of exact exchange comes from the electronic permittivity in HSE06, since r²SCAN nearly closes the gap, and wasn't made self-consistent. Fitted to the screening in the random-phase approximation on r²SCAN's bands, its inverse range is 1.17 Å⁻¹.", "Spin–orbit coupling closes the host's gap in r²SCAN, or nearly does, and may invert its bands, so that gap's change may understate how far the edges move.", "The search can still miss a lower structure. In 91 settled defects of a random sample, twelve further random starting structures at each charge that they held lowered the least energy at some Fermi level by over 0.1 eV in 11, in r²SCAN's first supercell. The median of those falls was 0.4 eV (17% of the gap), and the largest 1.9 eV. Counting unstable charges too, 27 of 424 states fell by over 0.1 eV. This record's values include no such further random structures.", "To scale any error here, 0.1 eV is 23% of this crystal's gap in HSE06. The tests and other runs of ours that the methods' notes cite mostly used earlier builds of the programs."], "on r²SCAN+rVV10": ["Aligned by the mean electrostatic potential, HSE06's valence-band top lies 0.16 eV below r²SCAN+rVV10's, and its conduction-band bottom 0.14 eV above r²SCAN+rVV10's, whose gap is 0.13 eV with the supercell's settings. Unless it is said below, a deep level stays put while those edges move, so its depth changes by that edge's shift.", "With r²SCAN+rVV10, VASP also relaxed the states that are stable or nearly so in a larger supercell, of 128 atoms whose images lie 17.2 Å apart, and corrected them likewise. That changed their energies by +0.01 eV at −2. In that cell they and the perfect crystal were last relaxed with four k-points in place of one, which by itself changed their energies by up to 0.01 eV. The results include those changes, while the structures are the first cell's. Any other charge takes the change of the nearest one that was repeated. Counting from the valence-band top, the first cell alone gave (0/−1) shallow, about 0.023 eV from the valence-band top by a hydrogen-like model; (−1/−2) shallow, about 0.093 eV from the valence-band top by a hydrogen-like model.", "The level (0/−1) is shallow: no deeper state of its hole was found by a search that began in PBEsol, and a hydrogen-like model with a calculated band mass of 0.37 free-electron masses binds it by roughly 0.023 eV. The level (−1/−2) is shallow: no deeper state of its hole was found by a search that began in PBEsol, and a hydrogen-like model with a calculated band mass of 0.37 free-electron masses binds it by roughly 0.093 eV.", "The chemical potentials rest on energies at 0 K in r²SCAN+rVV10, by our DFT code, of the elements, the host and any competing phases, each relaxed within its symmetry and searched for lower magnetic states in small cells. Those phases were picked from lists of known and predicted crystals by earlier calculations and learned potentials' estimates, so one may have been missed. Unmeasured cells that seem to be only the host with a little of the guest weren't counted.", "The formation energy depends only on the difference between the two chemical potentials, and other pairs may give the same."], "on HSE06": ["Our DFT code then relaxed the perfect cell and two of the defect's structures in HSE06, on the same lattice but without dispersion forces. The perfect cell's atoms hardly moved. The valence-band top is the perfect cell's highest level, moved by HSE06's step from its k-point to the true top, and the gap of 0.4 eV is HSE06's by our DFT code.", "At each structure's end our DFT code searched for a lower electronic state, with the net spin free. The atoms were held in that search, so it can miss a state that is lower only once they have moved. For the states that count it found none more than 0.03 eV lower.", "With r²SCAN+rVV10, VASP also relaxed the states that are stable or nearly so in a larger supercell, of 128 atoms whose images lie 17.2 Å apart, and corrected them likewise. That changed their energies by +0.01 eV at −2. In that cell they and the perfect crystal were last relaxed with four k-points in place of one, which by itself changed their energies by up to 0.01 eV. HSE06 wasn't run in that cell, and its energies at those charges are given the same changes. Any other charge takes the change of the nearest one that was repeated.", "As the Fermi level rises through the gap, the defect's charge goes from 0 to −1, then −2. (0/−1) is shallow: no deeper state of its hole was found, and a hydrogen-like model with a calculated band mass of 0.37 free-electron masses binds it by roughly 0.023 eV. (−1/−2) is shallow: no deeper state of its hole was found, and a hydrogen-like model with a calculated band mass of 0.37 free-electron masses binds it by roughly 0.093 eV. No positive state was found to be stable in the gap.", "Counting from the valence-band top, the study from r²SCAN+rVV10's energies, in the same gap, has (0/−1) shallow, about 0.023 eV from the valence-band top by a hydrogen-like model; (−1/−2) shallow, about 0.093 eV from the valence-band top by a hydrogen-like model.", "In HSE06 some of the charge is in a band at a charge of −1, so that state is left out.", "The defect's own relaxation in HSE06 gained 0.00 eV at −2.", "These further numbers aren't settled. A state at a charge of −1 isn't counted, since some of the charge is in a band. If it is counted, then by HSE06's own states, at −1 and −2, (−1/−2) lies 0.12 eV below the conduction-band bottom. The energy of so spread a hole depends on the cell. At its one k-point, the perfect crystal's highest filled level lies 0.16 eV below the valence-band top, and the hole gains up to 0.09 eV by exchange with itself.", "A shallow level's depth isn't the hybrid's own, since the model takes the mass and permittivity that the study in r²SCAN used."], "on DD-RSH-CAM": ["Our DFT code then relaxed the perfect cell and two of the defect's structures in DD-RSH-CAM, on the same lattice but without dispersion forces. The perfect cell's atoms hardly moved. The valence-band top is the perfect cell's highest level, moved by DD-RSH-CAM's step from its k-point to the true top, and the gap of 0.5 eV is DD-RSH-CAM's by our DFT code. DD-RSH-CAM's share of exact exchange falls from 100% at short range to 8% at long range, which is the inverse of the crystal's electronic permittivity, and is half way between at 0.4 Å.", "At each structure's end our DFT code searched for a lower electronic state, with the net spin free. The atoms were held in that search, so it can miss a state that is lower only once they have moved. For the states that count it found none more than 0.03 eV lower.", "With r²SCAN+rVV10, VASP also relaxed the states that are stable or nearly so in a larger supercell, of 128 atoms whose images lie 17.2 Å apart, and corrected them likewise. That changed their energies by +0.01 eV at −2. In that cell they and the perfect crystal were last relaxed with four k-points in place of one, which by itself changed their energies by up to 0.01 eV. DD-RSH-CAM wasn't run in that cell, and its energies at those charges are given the same changes. Any other charge takes the change of the nearest one that was repeated.", "As the Fermi level rises through the gap, the defect's charge goes from 0 to −1, then −2. (0/−1) is shallow: no deeper state of its hole was found, and a hydrogen-like model with a calculated band mass of 0.37 free-electron masses binds it by roughly 0.023 eV. (−1/−2) is shallow: no deeper state of its hole was found, and a hydrogen-like model with a calculated band mass of 0.37 free-electron masses binds it by roughly 0.093 eV. No positive state was found to be stable in the gap.", "Counting from the valence-band top, the study from r²SCAN+rVV10's energies, in HSE06's gap of 0.4 eV, has (0/−1) shallow, about 0.023 eV from the valence-band top by a hydrogen-like model; (−1/−2) shallow, about 0.093 eV from the valence-band top by a hydrogen-like model.", "In DD-RSH-CAM some of the charge is in a band at a charge of −1, so that state is left out.", "The defect's own relaxation in DD-RSH-CAM gained 0.00 eV at −2.", "These further numbers aren't settled. A state at a charge of −1 isn't counted, since some of the charge is in a band. If it is counted, then by DD-RSH-CAM's own states, at −1 and −2, (−1/−2) lies 0.16 eV below the conduction-band bottom. The energy of so spread a hole depends on the cell. At its one k-point, the perfect crystal's highest filled level lies 0.14 eV below the valence-band top, and the hole gains up to 0.14 eV by exchange with itself.", "A shallow level's depth isn't the hybrid's own, since the model takes the mass and permittivity that the study in r²SCAN used."]}, "run_times": ["HSE06 single point, with a search for lower states, in our DFT code (54 atoms): 202 s on 8 vCPUs (AMD EPYC).", "HSE06 relaxation, with a search for lower states, in our DFT code (54 atoms): 110 s on 8 vCPUs (AMD EPYC).", "HSE06 band edges of the host in our DFT code (2 atoms): 5 s on 16 vCPUs (AMD EPYC).", "HSE06 relaxation, with a search for lower states, in our DFT code, 2 runs (54 atoms): 13 to 19 s each on one H200.", "DD-RSH-CAM single point, with a search for lower states, in our DFT code (54 atoms): 654 s on 8 vCPUs (Intel Xeon).", "DD-RSH-CAM relaxation, with a search for lower states, in our DFT code (54 atoms): 127 s on 8 vCPUs (AMD EPYC).", "DD-RSH-CAM band edges of the host in our DFT code (2 atoms): 8 s on 16 vCPUs (AMD EPYC).", "DD-RSH-CAM relaxation, with a search for lower states, in our DFT code, 2 runs (54 atoms): 18 to 37 s each on one H200.", "HSE06 single point of a reference in our DFT code, 2 runs (1 atoms): 7 to 15 s each on 8 vCPUs (AMD EPYC).", "r²SCAN+rVV10 single point, with a search for lower states, in our DFT code, 2 runs (54 atoms): 40 to 123 s each on 8 vCPUs (AMD EPYC, Intel Xeon).", "r²SCAN+rVV10 single point of a reference in our DFT code, 2 runs (1 atoms): 3 s each on 8 vCPUs (AMD EPYC)."]}